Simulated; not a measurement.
{"property": "adsorption energy", "adsorbate": "H2O", "adsorbate_name": "water", "adsorbate_formula": "H2O", "surface": "bare rutile GeO₂(110)", "series": ["Adsorption of the hydrides of C, N, O and F on bare rutile GeO₂(110), changing the element", "Adsorption of water and the alcohols, ROH, on bare rutile GeO₂(110), changing the group R", "Adsorption of OHx on bare rutile GeO₂(110), changing the number of H", "Adsorption of oxidants on bare rutile GeO₂(110), changing the oxidant", "Adsorption of H2O on the bare (110) faces of rutile oxides, changing the metal"], "definition": "The energy of the slab with one adsorbate, less those of the relaxed clean slab and the free adsorbate, so that a negative one means binding. It has no zero-point, thermal or spin–orbit term.", "method": "Plane-wave PAW DFT, with a dipole correction and Gaussian smearing of 0.01 eV, extrapolated to none. r²SCAN+rVV10 relaxed the slabs at a cutoff of 570 eV with the Γ point. rev-vdW-DF2, RPBE-D3, HSE06-D3 and ωB97M-V are self-consistent single points on those structures, at 510 eV (570 for ωB97M-V). D3 is the dftd3 library's, with zero damping for RPBE and Becke–Johnson damping for HSE06. The free adsorbate is in a box, at Γ. The DFT code's cutoffs are the middle of a smooth edge, and its single points have its search for lower electronic states. The slab's runs have no spin, and that with the adsorbate was tested for a magnetic state.", "slab": "The slab was cut from the bulk crystal, with 4 trilayers, of which the lowest 2 are held. Its back is bare and relaxed. Its cell has 96 O and 48 Ge, and one adsorbate on one side, which is 0.93 per nm².", "search": "The learned potential PET-MAD with D3 proposed poses from 80 starts and 24 further moves. DFT took a few steps in 3 trials, and went on to relax 1. The search was for the whole molecule, and didn't look for its reactions, whose products may lie much lower. Starts were put in contact, so a barrier may lie between the gas and a structure here.", "known_errors": "Against 25 measured energies of small molecules on bare MgO, TiO₂ and ZnO, r²SCAN+rVV10 passed our check. It missed them by 0.12 eV on average (20% of their mean), always binding too strongly, and changes between like cases by 0.08 eV (23%). The other methods' errors in the energies were 9% in rev-vdW-DF2, 17% in RPBE-D3, 24% in HSE06-D3 and 19% in ωB97M-V. In 76 adsorptions of molecules on silicon and, less often, its oxide and nitride, mostly weak ones, the mean differences from our values corrected to CCSD(T) were 8% (0.05 eV) for r²SCAN+rVV10, 10% for rev-vdW-DF2, 12% for ωB97M-V, 15% for RPBE-D3 and 17% for HSE06-D3. In 70 random cases, two searches that were at least as thorough as this one differed by over 0.05 eV in five (by up to 1.2 eV, or about 50%), and in a sixth only one of them found a minimum with the molecule whole. So a lower structure is missed in a few per cent or more. In 25 cases, 1.3 to 2 times the area moved the energy by 0.02 eV on average (1%), and 0.19 at most. In 27 cases on nine crystalline faces, a slab half as thick again moved it by 0.01 eV on average (1%) and 0.08 at most, but on rutile TiO₂(110) the thickness moved it by up to 0.3 eV (12%).", "notes": ["Binding on this face changes with the number of layers. On the bare slab, split water is bound about 0.1 eV (7%) more weakly than with five or six."], "adsorption_energy_eV": {"r²SCAN+rVV10": -1.44, "rev-vdW-DF2": -1.23, "RPBE-D3": -1.02, "HSE06-D3": -1.34, "ωB97M-V": -1.4}, "agreement": "The 5 functionals agree on the sign. They span 0.42 eV, or 29% of r²SCAN+rVV10's value.", "log10_of_the_desorption_rate_per_s": {"about": "Only an estimate, which takes the binding energy for the barrier. Its prefactor of 1e15 per second is assumed, and could be off by two or three powers of ten. Each 0.1 eV of error in the energy is about another, and r²SCAN+rVV10 mostly binds too strongly, so the true rate is probably higher, and may lie outside the range. A reaction may come first.", "150 °C": {"r²SCAN+rVV10": -2, "range_over_the_functionals": [-2, 3]}, "300 °C": {"r²SCAN+rVV10": 2, "range_over_the_functionals": [2, 6]}}, "in_r²SCAN+rVV10": {"geometry": {"about": "A bond here is a distance within 0.4 Å of the sum of two covalent radii, or 0.3 Å with H.", "binding": "Its O is bonded to 1 Ge of the surface. It donates 1 hydrogen bond.", "bonds_to_the_surface": {"adsorbate O (which had bonds to 2 H) to surface Ge (which had bonds to 5 O)": {"ang": [2.01], "bond_index_ICOBI": [0.41]}}, "hydrogen_bonds_ang": [{"adsorbate O–H···O": 1.62}], "height_of_its_lowest_O_over_the_outermost_O_ang": 0.65, "its_most_changed_bonds_free_and_adsorbed_ang": {"O–H": [[0.96, 1.028], [0.96, 0.966]]}, "angles_free_and_adsorbed_deg": {"at its bonded O": [[104.4], [110.4]]}, "largest_move_in_the_slab_but_for_H_ang": {"O": 0.18}, "shortest_distance_to_its_periodic_images_ang": 9.34}, "parts_of_the_energy_eV": {"straining_the_slab": 0.46, "straining_the_adsorbate": 0.14, "joining_the_two_in_those_shapes": -2.04}, "rVV10's_term_within_the_whole_eV": -0.17, "bader_charges_e": {"net_on_the_adsorbate's_atoms": 0.08, "at_its_closest_bonds_before_and_after": {"adsorbate O (which had bonds to 2 H)": [-1.14, -1.21], "surface Ge (which had bonds to 5 O)": [2.53, 2.58]}}, "dipole_of_the_free_adsorbate_debye": 1.84, "shift_of_the_vacuum_level_on_adsorption_eV": -0.61, "vibrations": {"about": "Harmonic and unscaled. The slab is fixed but for atoms bonded to the adsorbate (unless 6.5 or more times as heavy as their partner), so some modes are partly the slab's. The zero-point change is with all of it fixed. The adsorbed list has only modes with over 12% of their kinetic energy on the adsorbate. Modes against the surface are rough, and those under 100 cm⁻¹ aren't listed.", "free_per_cm": [3914, 3808, 1639], "adsorbed_per_cm": [3778, 2627, 1597, 1100, 785, 514, 389, 262, 228, 200], "change_of_zero_point_energy_on_adsorption_eV": 0.11}, "structure": {"about": "In Å, from the slab's nearest atom, with z along the outward normal.", "cell_ang": [[10.619, 0.0, 0.0], [3.333, 10.083, 0.0], [0.0, 0.0, 29.0]], "adsorbate": ["O 1.40 -2.09 0.66", "H 0.86 -1.22 0.64", "H 2.19 -1.99 1.20"], "nearest_atoms_of_the_slab": ["O 0.00 0.00 0.00", "Ge 1.71 -2.38 -1.30", "O -0.17 -2.30 -1.31", "O 2.24 -0.56 -1.31", "O 3.58 -2.46 -1.11", "O 1.21 -4.18 -1.15", "Ge -1.26 -0.74 -1.11", "Ge 1.10 0.96 -1.11", "O -2.40 -1.57 0.00", "O 2.24 1.78 0.00", "O 3.54 -4.90 0.02", "O -0.12 0.17 -2.43", "Ge 4.07 -0.71 -1.48", "Ge -0.61 -4.09 -1.47", "O 1.75 -2.42 -3.19"]}}, "orbital_levels_from_the_vacuum_eV": {"about": "A thin slab's edges differ from a thick crystal's, and may be those of either face. An empty level within 1.2 eV of the vacuum is left out.", "r²SCAN+rVV10": {"clean_slab_over_the_whole_zone": {"highest_filled": -8.26, "lowest_empty": -5.97}, "free_adsorbate": {"highest_filled": -7.59}, "with_the_adsorbate_on_the_mesh": {"highest_filled": -7.68, "lowest_empty": -5.34, "shares_of_those_on_the_adsorbate": [0.0, 0.0]}}, "HSE06": {"clean_slab_over_the_whole_zone": {"highest_filled": -9.12, "lowest_empty": -5.63}, "free_adsorbate": {"highest_filled": -8.68}, "with_the_adsorbate_on_the_mesh": {"highest_filled": -8.55, "lowest_empty": -4.99, "shares_of_those_on_the_adsorbate": [0.0, 0.0]}}}, "runs_below": "They are those on the slab with its adsorbate, and any that ran out of memory. The references' had like inputs, and are left out with their warnings. The first steps were stopped after six on purpose, which the DFT code can call a failure.", "run_times": ["search for poses with the learned potential PET-MAD-S 1.6.0 and D3 (147 atoms): 811 s on 16 vCPUs (Intel Xeon).", "r²SCAN+rVV10 first steps from several poses in the DFT code (147 atoms): 156 s on 8 vCPUs (AMD EPYC).", "r²SCAN+rVV10 relaxation (147 atoms): 114 s on 8 vCPUs (Intel Xeon).", "r²SCAN+rVV10 forces at displaced structures, for vibrations, in the DFT code (147 atoms): 947 s on 8 vCPUs (Intel Xeon).", "r²SCAN+rVV10 single point (147 atoms): 182 s on 8 vCPUs (AMD EPYC).", "rev-vdW-DF2 and RPBE single points (147 atoms): 35 s on 8 vCPUs (AMD EPYC).", "HSE06 single point (147 atoms): 12 s on one H200.", "ωB97M-V single point (147 atoms): 20 s on one H200."]}